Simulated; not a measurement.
{"formula": "CaZn17Al", "space_group": "R3m", "property": "optical response and colour of a metal", "method": {"name": "r²SCAN", "program": "dft", "known_error": "In our tests on 21 metals, its reflectance near 633 nm missed the measured one by 4 percentage points in the median, but by 19 to 28 in copper, TiN and AuAl₂, and in an earlier test by 38 in VN."}, "notes": ["The spectrum is that of independent particles, without local fields or spin–orbit coupling. The free electrons' damping isn't calculated, but taken as 0.1 eV. The transitions between bands are smeared by 0.1 eV, and their lifetimes, which would smooth peaks and dips, are left out.", "A reflectance is a flat surface's at normal incidence, and the colour is that of its mirror reflection in daylight. They and ε are means over polarisations. The film is free-standing and has that mean ε, and the sunlight is AM1.5G. The sphere is far smaller than the wavelength, and a value for a range is a mean over photon energy. The dip is the lowest clear local minimum from 390 to 750 nm, and its place is only rough.", "The lowest plasmon is taken as the first energy at which ε₁ rises through zero with an ε₂ under 2, or under 5 if that zero is sharp. The strongest peak of energy loss can lie far higher. Over 8 eV ε₁ often grazes zero, so the plasmon can be many eV wide, and another zero could have counted. Its energy hasn't been tested against measurement."], "values": {"unscreened_plasma_energy_of_free_electrons_eV": 5.05, "least_unscreened_plasma_energy_over_polarisations_eV": 4.99, "polarisation_of_plasmon_and_onset": "none, as they are those of the mean ε", "lowest_plasmon_eV": 12.02, "interband_onset_eV": null, "reflectance_percent": {"450 nm": 78, "550 nm": 78, "633 nm": 76, "650 nm": 76}, "permittivity_at_633_nm": {"ε1": -26, "ε2": 34}, "dip_in_reflectance": {"wavelength_nm": 720, "reflectance_percent": 74}, "interband_ε2": {"0.5 eV": 226, "0.75 eV": 103, "1 eV": 60, "1.25 eV": 45, "1.5 eV": 37, "2 eV": 32, "3 eV": 11, "5 eV": 2.9}, "plasmonic_quality_−ε1/ε2_at_633_nm": 0.77, "colour_CIELAB": {"L*": 91, "a*": -1, "b*": 0, "C*": 1}, "sunlight_absorbed_by_an_opaque_piece_percent": 21, "daylight_through_a_10_nm_film_percent": 12, "width_of_hyperbolic_range_eV": 0.0, "absorption_of_a_small_sphere_in_water_um2_per_um3": {"400 to 700 nm": 7.6, "700 to 1350 nm": 2.4}, "mean_interband_ε2_from_800_to_2500_nm": 81}, "structure": {"cell": {"a": 8.768, "c": 13.33}, "sites": [["Ca", "3a", 0, 0, 0.0007], ["Zn", "3a", 0, 0, 0.2398], ["Zn", "3a", 0, 0, 0.4349], ["Zn", "9b", 0.1638, 0.8362, 0.1605], ["Zn", "9b", 0.1656, 0.8344, 0.8322], ["Zn", "9b", 0.1665, 0.8335, 0.5146], ["Zn", "18c", 0.016, 0.3253, 0.3349], ["Al", "3a", 0, 0, 0.751]], "relaxed_in": "r²SCAN", "starting_structure": "a calculated one from the Alexandria database"}, "ground_state": {"method": "r²SCAN", "program": "dft", "energy_above_hull_meV_per_atom": 83, "magnetic_order": "none"}, "notes_on_the_results": {"notes": ["The free electrons' plasma energy is 5.05 eV (5.1 across c and 5.0 along c). With the transitions between bands, the lowest plasmon lies at 12.02 eV, where the mean ε₁ rises through zero and ε₂, with the free electrons' part, is 0.70.", "The mean ε₂ of the transitions between bands is already over 1 at 0.3 eV, the lowest energy that is looked at, so no onset is given. A clear window, in which it stays under 1 just above the plasmon, is looked for only where the plasmon lies under 5 eV.", "The absorption of a small sphere of it in water has no strong, clear peak between 0.5 and 5 eV, but rises to 96 μm² per μm³ by 5 eV. The sphere's plasmon needs ε₁ near −3.5 and a small ε₂."]}, "run_times": {"this_property": ["r²SCAN single point with independent-particle optics (19 atoms, 200 k-points, 204 bands, k·p interpolation between the k-points): 6.9 min on 4 vCPUs (Intel Xeon)."]}}